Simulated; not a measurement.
{"material": "amorphous In₀.₇Hf₀.₃O₁.₆₅ on 4H-SiC", "family": "amorphous insulators on GaN and silicon carbide", "design": {"channel": "4H-SiC", "host": "In", "guest": "Hf", "share": 0.3, "nitrogen": 0}, "what": "one periodic stack of amorphous In₀.₇Hf₀.₃O₁.₆₅ and 4H-SiC(0001), with two interfaces", "formula": "Hf12In28C120H24O78Si120", "method": "Quenched from the melt with the learned potential PET-MAD, and partly relaxed in r²SCAN with the channel's inner planes held. The barriers use this stack's line-up, HSE06 edges for the channel, and dielectric-dependent PBE0 edges for the vibrating glass. The channel is two mirrored halves, whose backs are capped with hydrogen and face each other across a gap.", "check_against_measurements": {"summary": "Barriers for holes were compared with 18 photoemission values from three groups, mostly of simple oxides on GaN. A change of insulator within one group's values was 0.63 eV off, against 1.03 eV for predicting no change, but among the metal oxides alone it was hardly better than predicting no change. Barriers for electrons failed the same check (1.6 eV off, no better than no change), and oxynitrides, the interface's own dipole and the other properties are unchecked.", "properties": {"barrier for holes": {"bar": "missed, with an error in a change of 0.63 eV, where 0.5 was allowed and predicting no change gives 1.03", "least_change_taken_as_resolved": "0.65 eV"}}, "failed": {"barrier for electrons": "an error in a change of 1.63 eV, against a bar of 0.50 and 1.60 for predicting no change"}}, "known_limit": "Against 12 measured cases on GaN and SiC, ten of this method's conduction edges were within about 0.8 eV, as often high as low. MgO's was about 3 eV too low, and that of an oxide of Al and Ti 1.5 eV too high. So a change in the barrier for electrons between insulators was no better than predicting none.", "caveats": ["By our own rule, a cell is partly crystallised if its cations' strongest Bragg peak is over half a perfect crystal's. Glassy ones have 0.15 to 0.4 of it, and some lie between.", "The hybrid's gaps of these glasses can miss those of real films by about 2 eV either way. Silica's is 9.9 eV against a measured 8.9 (Afanas'ev and Stesmans, 2000), and MgO's barriers on GaN are 2.3 eV for holes and 0.1 for electrons, against a measured 1.2 and 2.8 (Supardan and colleagues, 2019)."], "quench_ps": 14.1, "partly_crystallised": false, "strongest_bragg_peak_of_the_cations": 0.35, "barriers_ev": {"electrons": -1.786, "holes": 2.251}, "r2scan_gap_at_one_k_point_ev": 1.026, "largest_force_left_ev_angstrom": 0.088, "structure_from_learned_potential": {"lattice_angstrom": [[9.228, 5.328, 0.0], [-9.228, 5.328, 0.0], [0.0, 0.0, 46.269]], "sites_fractional": [["Si", 0.9981, 0.5036, 0.5908], ["Si", 0.1666, 0.8367, 0.5925], ["Si", 0.9974, 0.0045, 0.5937], ["Si", 0.1643, 0.338, 0.5923], ["Si", 0.3316, 0.6703, 0.5926], ["Si", 0.3315, 0.1679, 0.593], ["Si", 0.4975, 0.5031, 0.5924], ["Si", 0.6634, 0.835, 0.5927], ["Si", 0.4969, 0.0008, 0.5927], ["Si", 0.6634, 0.3367, 0.5926], ["Si", 0.8279, 0.6695, 0.5922], ["Si", 0.8331, 0.1703, 0.5924], ["C", 0.1648, 0.6702, 0.5783], ["C", 0.3316, 0.0021, 0.5788], ["C", 0.1652, 0.1698, 0.5796], ["C", 0.3309, 0.5023, 0.5787], ["C", 0.4981, 0.8363, 0.5786], ["C", 0.497, 0.3349, 0.5789], ["C", 0.6633, 0.6685, 0.5783], ["C", 0.8323, 0.0033, 0.5791], ["C", 0.6652, 0.169, 0.5795], ["C", 0.8305, 0.5025, 0.5786], ["C", 0.999, 0.8373, 0.5797], ["C", 0.9982, 0.3362, 0.5784], ["Si", 0.1665, 0.6676, 0.5378], ["Si", 0.3329, 0.0001, 0.5381], ["Si", 0.1664, 0.1671, 0.5384], ["Si", 0.333, 0.5004, 0.5381], ["Si", 0.4997, 0.8339, 0.5381], ["Si", 0.4994, 0.3335, 0.5382], ["Si", 0.6659, 0.6669, 0.538], ["Si", 0.8332, 0.0004, 0.5383], ["Si", 0.6664, 0.1668, 0.5383], ["Si", 0.8326, 0.5003, 0.5379], ["Si", 0.9999, 0.8343, 0.5384], ["Si", 0.9997, 0.3336, 0.5377], ["C", 0.1667, 0.5, 0.5244], ["C", 0.3333, 0.8333, 0.5244], ["C", 0.1667, 1.0, 0.5244], ["C", 0.3333, 0.3333, 0.5244], ["C", 0.5, 0.6667, 0.5244], ["C", 0.5, 0.1667, 0.5244], ["C", 0.6667, 0.5, 0.5244], ["C", 0.8333, 0.8333, 0.5244], ["C", 0.6667, 1.0, 0.5244], ["C", 0.8333, 0.3333, 0.5244], ["C", 0.0, 0.6667, 0.5244], ["C", 0.0, 0.1667, 0.5244], ["Si", 0.1667, 0.5, 0.4834], ["Si", 0.3333, 0.8333, 0.4834], ["Si", 0.1667, 1.0, 0.4834], ["Si", 0.3333, 0.3333, 0.4834], ["Si", 0.5, 0.6667, 0.4834], ["Si", 0.5, 0.1667, 0.4834], ["Si", 0.6667, 0.5, 0.4834], ["Si", 0.8333, 0.8333, 0.4834], ["Si", 0.6667, 1.0, 0.4834], ["Si", 0.8333, 0.3333, 0.4834], ["Si", 0.0, 0.6667, 0.4834], ["Si", 0.0, 0.1667, 0.4834], ["C", 0.1667, 0.6667, 0.4698], ["C", 0.3333, 0.0, 0.4698], ["C", 0.1667, 0.1667, 0.4698], ["C", 0.3333, 0.5, 0.4698], ["C", 0.5, 0.8333, 0.4698], ["C", 0.5, 0.3333, 0.4698], ["C", 0.6667, 0.6667, 0.4698], ["C", 0.8333, 0.0, 0.4698], ["C", 0.6667, 0.1667, 0.4698], ["C", 0.8333, 0.5, 0.4698], ["C", 0.0, 0.8333, 0.4698], ["C", 0.0, 0.3333, 0.4698], ["Si", 0.1667, 0.6667, 0.429], ["Si", 0.3333, 0.0, 0.429], ["Si", 0.1667, 0.1667, 0.429], ["Si", 0.3333, 0.5, 0.429], ["Si", 0.5, 0.8333, 0.429], ["Si", 0.5, 0.3333, 0.429], ["Si", 0.6667, 0.6667, 0.429], ["Si", 0.8333, 0.0, 0.429], ["Si", 0.6667, 0.1667, 0.429], ["Si", 0.8333, 0.5, 0.429], ["Si", 0.0, 0.8333, 0.429], ["Si", 0.0, 0.3333, 0.429], ["C", 1.0, 0.5, 0.4155], ["C", 0.1667, 0.8333, 0.4155], ["C", 0.0, 0.0, 0.4155], ["C", 0.1667, 0.3333, 0.4155], ["C", 0.3333, 0.6667, 0.4155], ["C", 0.3333, 0.1667, 0.4155], ["C", 0.5, 0.5, 0.4155], ["C", 0.6667, 0.8333, 0.4155], ["C", 0.5, 1.0, 0.4155], ["C", 0.6667, 0.3333, 0.4155], ["C", 0.8333, 0.6667, 0.4155], ["C", 0.8333, 0.1667, 0.4155], ["Si", 1.0, 0.5, 0.3746], ["Si", 0.1667, 0.8333, 0.3746], ["Si", 0.0, 0.0, 0.3746], ["Si", 0.1667, 0.3333, 0.3746], ["Si", 0.3333, 0.6667, 0.3746], ["Si", 0.3333, 0.1667, 0.3746], ["Si", 0.5, 0.5, 0.3746], ["Si", 0.6667, 0.8333, 0.3746], ["Si", 0.5, 1.0, 0.3746], ["Si", 0.6667, 0.3333, 0.3746], ["Si", 0.8333, 0.6667, 0.3746], ["Si", 0.8333, 0.1667, 0.3746], ["C", 0.1667, 0.6667, 0.361], ["C", 0.3333, 0.0, 0.361], ["C", 0.1667, 0.1667, 0.361], ["C", 0.3333, 0.5, 0.361], ["C", 0.5, 0.8333, 0.361], ["C", 0.5, 0.3333, 0.361], ["C", 0.6667, 0.6667, 0.361], ["C", 0.8333, 0.0, 0.361], ["C", 0.6667, 0.1667, 0.361], ["C", 0.8333, 0.5, 0.361], ["C", 0.0, 0.8333, 0.361], ["C", 0.0, 0.3333, 0.361], ["H", 0.1667, 0.6667, 0.3378], ["H", 0.3333, 0.0, 0.3378], ["H", 0.1667, 0.1667, 0.3378], ["H", 0.3333, 0.5, 0.3378], ["H", 0.5, 0.8333, 0.3378], ["H", 0.5, 0.3333, 0.3378], ["H", 0.6667, 0.6667, 0.3378], ["H", 0.8333, 0.0, 0.3378], ["H", 0.6667, 0.1667, 0.3378], ["H", 0.8333, 0.5, 0.3378], ["H", 0.0, 0.8333, 0.3378], ["H", 0.0, 0.3333, 0.3378], ["Si", 0.9956, 0.5006, 0.001], ["Si", 0.1694, 0.8342, 0.999], ["Si", 0.0017, 0.0051, 0.9995], ["Si", 0.1666, 0.3345, 0.0002], ["Si", 0.3353, 0.6727, 0.9985], ["Si", 0.3348, 0.1657, 0.9997], ["Si", 0.5025, 0.501, 0.9998], ["Si", 0.6698, 0.8341, 0.9968], ["Si", 0.5, 0.9991, 0.9986], ["Si", 0.6653, 0.3331, 0.0019], ["Si", 0.8361, 0.6684, 0.0012], ["Si", 0.837, 0.1687, 0.0001], ["C", 0.1672, 0.6677, 0.0134], ["C", 0.335, 0.9995, 0.0132], ["C", 0.1682, 0.1692, 0.0134], ["C", 0.3343, 0.503, 0.0121], ["C", 0.5029, 0.8347, 0.0122], ["C", 0.4988, 0.3336, 0.0143], ["C", 0.6679, 0.6684, 0.0131], ["C", 0.8339, 0.0005, 0.013], ["C", 0.6673, 0.1654, 0.0131], ["C", 0.8313, 0.5005, 0.015], ["C", 0.0035, 0.8375, 0.0129], ["C", 0.0016, 0.3349, 0.0139], ["Si", 0.1672, 0.6672, 0.0541], ["Si", 0.3337, 0.9997, 0.054], ["Si", 0.1668, 0.1671, 0.0542], ["Si", 0.3334, 0.5008, 0.0538], ["Si", 0.5007, 0.8335, 0.0535], ["Si", 0.4996, 0.3335, 0.0546], ["Si", 0.6666, 0.6672, 0.054], ["Si", 0.833, 0.9996, 0.0539], ["Si", 0.6664, 0.1657, 0.0542], ["Si", 0.8329, 0.5002, 0.055], ["Si", 0.001, 0.8344, 0.054], ["Si", 0.0004, 0.3334, 0.0545], ["C", 0.1667, 0.5, 0.0679], ["C", 0.3333, 0.8333, 0.0679], ["C", 0.1667, 1.0, 0.0679], ["C", 0.3333, 0.3333, 0.0679], ["C", 0.5, 0.6667, 0.0679], ["C", 0.5, 0.1667, 0.0679], ["C", 0.6667, 0.5, 0.0679], ["C", 0.8333, 0.8333, 0.0679], ["C", 0.6667, 1.0, 0.0679], ["C", 0.8333, 0.3333, 0.0679], ["C", 0.0, 0.6667, 0.0679], ["C", 0.0, 0.1667, 0.0679], ["Si", 0.1667, 0.5, 0.1088], ["Si", 0.3333, 0.8333, 0.1088], ["Si", 0.1667, 1.0, 0.1088], ["Si", 0.3333, 0.3333, 0.1088], ["Si", 0.5, 0.6667, 0.1088], ["Si", 0.5, 0.1667, 0.1088], ["Si", 0.6667, 0.5, 0.1088], ["Si", 0.8333, 0.8333, 0.1088], ["Si", 0.6667, 1.0, 0.1088], ["Si", 0.8333, 0.3333, 0.1088], ["Si", 0.0, 0.6667, 0.1088], ["Si", 0.0, 0.1667, 0.1088], ["C", 0.1667, 0.6667, 0.1225], ["C", 0.3333, 0.0, 0.1225], ["C", 0.1667, 0.1667, 0.1225], ["C", 0.3333, 0.5, 0.1225], ["C", 0.5, 0.8333, 0.1225], ["C", 0.5, 0.3333, 0.1225], ["C", 0.6667, 0.6667, 0.1225], ["C", 0.8333, 0.0, 0.1225], ["C", 0.6667, 0.1667, 0.1225], ["C", 0.8333, 0.5, 0.1225], ["C", 0.0, 0.8333, 0.1225], ["C", 0.0, 0.3333, 0.1225], ["Si", 0.1667, 0.6667, 0.1633], ["Si", 0.3333, 0.0, 0.1633], ["Si", 0.1667, 0.1667, 0.1633], ["Si", 0.3333, 0.5, 0.1633], ["Si", 0.5, 0.8333, 0.1633], ["Si", 0.5, 0.3333, 0.1633], ["Si", 0.6667, 0.6667, 0.1633], ["Si", 0.8333, 0.0, 0.1633], ["Si", 0.6667, 0.1667, 0.1633], ["Si", 0.8333, 0.5, 0.1633], ["Si", 0.0, 0.8333, 0.1633], ["Si", 0.0, 0.3333, 0.1633], ["C", 1.0, 0.5, 0.1767], ["C", 0.1667, 0.8333, 0.1767], ["C", 0.0, 0.0, 0.1767], ["C", 0.1667, 0.3333, 0.1767], ["C", 0.3333, 0.6667, 0.1767], ["C", 0.3333, 0.1667, 0.1767], ["C", 0.5, 0.5, 0.1767], ["C", 0.6667, 0.8333, 0.1767], ["C", 0.5, 1.0, 0.1767], ["C", 0.6667, 0.3333, 0.1767], ["C", 0.8333, 0.6667, 0.1767], ["C", 0.8333, 0.1667, 0.1767], ["Si", 1.0, 0.5, 0.2177], ["Si", 0.1667, 0.8333, 0.2177], ["Si", 0.0, 0.0, 0.2177], ["Si", 0.1667, 0.3333, 0.2177], ["Si", 0.3333, 0.6667, 0.2177], ["Si", 0.3333, 0.1667, 0.2177], ["Si", 0.5, 0.5, 0.2177], ["Si", 0.6667, 0.8333, 0.2177], ["Si", 0.5, 1.0, 0.2177], ["Si", 0.6667, 0.3333, 0.2177], ["Si", 0.8333, 0.6667, 0.2177], ["Si", 0.8333, 0.1667, 0.2177], ["C", 0.1667, 0.6667, 0.2313], ["C", 0.3333, 0.0, 0.2313], ["C", 0.1667, 0.1667, 0.2313], ["C", 0.3333, 0.5, 0.2313], ["C", 0.5, 0.8333, 0.2313], ["C", 0.5, 0.3333, 0.2313], ["C", 0.6667, 0.6667, 0.2313], ["C", 0.8333, 0.0, 0.2313], ["C", 0.6667, 0.1667, 0.2313], ["C", 0.8333, 0.5, 0.2313], ["C", 0.0, 0.8333, 0.2313], ["C", 0.0, 0.3333, 0.2313], ["H", 0.1667, 0.6667, 0.2544], ["H", 0.3333, 0.0, 0.2544], ["H", 0.1667, 0.1667, 0.2544], ["H", 0.3333, 0.5, 0.2544], ["H", 0.5, 0.8333, 0.2544], ["H", 0.5, 0.3333, 0.2544], ["H", 0.6667, 0.6667, 0.2544], ["H", 0.8333, 0.0, 0.2544], ["H", 0.6667, 0.1667, 0.2544], ["H", 0.8333, 0.5, 0.2544], ["H", 0.0, 0.8333, 0.2544], ["H", 0.0, 0.3333, 0.2544], ["O", 0.4958, 0.8392, 0.9062], ["In", 0.9974, 0.8377, 0.9393], ["O", 0.6697, 0.771, 0.8673], ["O", 0.8398, 0.8616, 0.6909], ["O", 0.3272, 0.1597, 0.6287], ["O", 0.8382, 0.056, 0.8492], ["O", 0.3356, 0.3646, 0.6758], ["O", 0.6786, 0.8342, 0.9621], ["O", 0.5902, 0.4197, 0.8512], ["O", 0.7696, 0.0734, 0.9138], ["O", 0.1703, 0.2456, 0.8164], ["O", 0.1595, 0.665, 0.8508], ["In", 0.945, 0.1957, 0.7262], ["In", 0.145, 0.5143, 0.9428], ["In", 0.3902, 0.263, 0.8229], ["O", 0.4984, 0.3998, 0.9097], ["O", 0.958, 0.3603, 0.844], ["O", 0.7769, 0.6849, 0.9135], ["Hf", 0.3349, 0.9809, 0.6605], ["Hf", 0.7769, 0.3806, 0.8303], ["O", 0.8223, 0.2687, 0.797], ["In", 0.4226, 0.649, 0.7679], ["O", 0.6564, 0.3361, 0.6279], ["In", 0.173, 0.6711, 0.7136], ["O", 0.4971, 0.9974, 0.9627], ["O", 0.1817, 0.6658, 0.9114], ["In", 0.6469, 0.0349, 0.8769], ["In", 0.6583, 0.5226, 0.7766], ["Hf", 0.0132, 0.3704, 0.6582], ["O", 0.5575, 0.9326, 0.8392], ["In", 0.8096, 0.4731, 0.7106], ["O", 0.7362, 0.1322, 0.7348], ["Hf", 0.9534, 0.1975, 0.8191], ["O", 0.2574, 0.8372, 0.8091], ["O", 0.0234, 0.8776, 0.8534], ["O", 0.0578, 0.8706, 0.7913], ["O", 0.9906, 0.6827, 0.6925], ["O", 0.9789, 0.4952, 0.9665], ["O", 0.5983, 0.3234, 0.8016], ["In", 0.8861, 0.872, 0.772], ["O", 0.0576, 0.3039, 0.7658], ["O", 0.1717, 0.8379, 0.6287], ["O", 0.6628, 0.5227, 0.6901], ["O", 0.3261, 0.673, 0.6269], ["Hf", 0.6952, 0.855, 0.827], ["O", 0.7268, 0.3607, 0.91], ["O", 0.3481, 0.8601, 0.6922], ["O", 0.4914, 0.1714, 0.6762], ["O", 0.8225, 0.6699, 0.6271], ["O", 0.029, 0.0534, 0.7411], ["In", 0.6869, 0.4971, 0.9391], ["Hf", 0.534, 0.2639, 0.8853], ["O", 0.8478, 0.1761, 0.9645], ["In", 0.6838, 0.827, 0.9171], ["O", 0.1732, 0.8352, 0.9633], ["O", 0.4635, 0.9961, 0.7562], ["Hf", 0.0461, 0.7454, 0.8262], ["In", 0.0325, 0.8974, 0.7106], ["O", 0.8338, 0.0029, 0.7958], ["O", 0.6623, 0.8358, 0.6271], ["O", 0.9964, 0.018, 0.6294], ["In", 0.6685, 0.1771, 0.6549], ["In", 0.5505, 0.9416, 0.7171], ["O", 0.2341, 0.6477, 0.758], ["In", 0.1722, 0.1798, 0.6567], ["In", 0.3599, 0.7583, 0.8358], ["O", 0.1626, 0.3329, 0.9632], ["Hf", 0.132, 0.0269, 0.8835], ["Hf", 0.6648, 0.6971, 0.7081], ["O", 0.9981, 0.5044, 0.6265], ["In", 0.0159, 0.478, 0.7719], ["In", 0.6775, 0.1803, 0.9391], ["O", 0.6608, 0.3285, 0.9667], ["O", 0.1859, 0.9213, 0.9103], ["In", 0.7329, 0.6216, 0.8702], ["O", 0.8453, 0.6682, 0.9659], ["O", 0.511, 0.6991, 0.6872], ["O", 0.1739, 0.0059, 0.6775], ["O", 0.5869, 0.7871, 0.7404], ["O", 0.3216, 0.1421, 0.782], ["O", 0.6771, 0.0216, 0.6797], ["In", 0.6429, 0.197, 0.7673], ["O", 0.4264, 0.454, 0.7699], ["O", 0.8869, 0.5691, 0.8565], ["In", 0.8101, 0.9716, 0.656], ["O", 0.1717, 0.204, 0.9101], ["O", 0.4888, 0.008, 0.6282], ["O", 0.9398, 0.9654, 0.9091], ["O", 0.8414, 0.1811, 0.6285], ["O", 0.6871, 0.3896, 0.7472], ["O", 0.331, 0.6846, 0.9627], ["In", 0.3364, 0.3175, 0.94], ["In", 0.0326, 0.5024, 0.8807], ["O", 0.0233, 0.3528, 0.9119], ["O", 0.9853, 0.4612, 0.7281], ["O", 0.8392, 0.3641, 0.6754], ["O", 0.9245, 0.559, 0.8005], ["O", 0.9985, 0.1945, 0.6811], ["O", 0.0039, 0.0157, 0.9638], ["O", 0.4867, 0.0777, 0.9077], ["O", 0.7422, 0.707, 0.8055], ["O", 0.7877, 0.6929, 0.7441], ["O", 0.6579, 0.2174, 0.8575], ["Hf", 0.2619, 0.9348, 0.7724], ["O", 0.3338, 0.1608, 0.9649], ["In", 0.3686, 0.5642, 0.6577], ["In", 0.9824, 0.6698, 0.6491], ["In", 0.5218, 0.3717, 0.659], ["O", 0.3301, 0.1541, 0.8627], ["O", 0.5054, 0.495, 0.9643], ["O", 0.1513, 0.8409, 0.7369], ["In", 0.2177, 0.2526, 0.7698], ["Hf", 0.9792, 0.1547, 0.9305], ["O", 0.4915, 0.5013, 0.6276], ["Hf", 0.3431, 0.8666, 0.9284], ["O", 0.4839, 0.7051, 0.81], ["O", 0.1682, 0.5329, 0.679], ["O", 0.1515, 0.3401, 0.6281]]}, "structure_after_r2scan": {"lattice_angstrom": [[9.228, 5.328, 0.0], [-9.228, 5.328, 0.0], [0.0, 0.0, 46.269]], "sites_fractional": [["Si", 0.9988, 0.5005, 0.5907], ["Si", 0.1673, 0.8347, 0.592], ["Si", 0.9979, 0.0014, 0.5933], ["Si", 0.1652, 0.3355, 0.592], ["Si", 0.3319, 0.6679, 0.5927], ["Si", 0.3328, 0.1662, 0.5927], ["Si", 0.4984, 0.5014, 0.5923], ["Si", 0.6635, 0.8325, 0.5926], ["Si", 0.4974, 0.9986, 0.5923], ["Si", 0.6646, 0.3345, 0.5924], ["Si", 0.8283, 0.6674, 0.5921], ["Si", 0.8334, 0.1674, 0.5922], ["C", 0.1652, 0.6679, 0.5785], ["C", 0.3323, 0.0005, 0.5787], ["C", 0.1659, 0.1676, 0.5797], ["C", 0.3316, 0.5007, 0.5789], ["C", 0.4982, 0.8339, 0.5787], ["C", 0.4983, 0.3335, 0.579], ["C", 0.6638, 0.6668, 0.5783], ["C", 0.8324, 0.0006, 0.5791], ["C", 0.6659, 0.167, 0.5795], ["C", 0.8315, 0.5007, 0.5787], ["C", 0.9993, 0.8351, 0.5796], ["C", 0.9987, 0.3337, 0.5784], ["Si", 0.1666, 0.6671, 0.5378], ["Si", 0.333, 0.9998, 0.5379], ["Si", 0.1666, 0.1668, 0.5383], ["Si", 0.3331, 0.5002, 0.5381], ["Si", 0.4996, 0.8333, 0.5381], ["Si", 0.4996, 0.3334, 0.5381], ["Si", 0.666, 0.6666, 0.5379], ["Si", 0.8331, 1.0, 0.5382], ["Si", 0.6665, 0.1664, 0.5382], ["Si", 0.8327, 0.5001, 0.5379], ["Si", 0.9999, 0.8338, 0.5383], ["Si", 0.9998, 0.3332, 0.5376], ["C", 0.1667, 0.5, 0.5244], ["C", 0.3333, 0.8333, 0.5244], ["C", 0.1667, 1.0, 0.5244], ["C", 0.3333, 0.3333, 0.5244], ["C", 0.5, 0.6667, 0.5244], ["C", 0.5, 0.1667, 0.5244], ["C", 0.6667, 0.5, 0.5244], ["C", 0.8333, 0.8333, 0.5244], ["C", 0.6667, 1.0, 0.5244], ["C", 0.8333, 0.3333, 0.5244], ["C", 0.0, 0.6667, 0.5244], ["C", 0.0, 0.1667, 0.5244], ["Si", 0.1667, 0.5, 0.4834], ["Si", 0.3333, 0.8333, 0.4834], ["Si", 0.1667, 1.0, 0.4834], ["Si", 0.3333, 0.3333, 0.4834], ["Si", 0.5, 0.6667, 0.4834], ["Si", 0.5, 0.1667, 0.4834], ["Si", 0.6667, 0.5, 0.4834], ["Si", 0.8333, 0.8333, 0.4834], ["Si", 0.6667, 1.0, 0.4834], ["Si", 0.8333, 0.3333, 0.4834], ["Si", 0.0, 0.6667, 0.4834], ["Si", 0.0, 0.1667, 0.4834], ["C", 0.1667, 0.6667, 0.4698], ["C", 0.3333, 0.0, 0.4698], ["C", 0.1667, 0.1667, 0.4698], ["C", 0.3333, 0.5, 0.4698], ["C", 0.5, 0.8333, 0.4698], ["C", 0.5, 0.3333, 0.4698], ["C", 0.6667, 0.6667, 0.4698], ["C", 0.8333, 0.0, 0.4698], ["C", 0.6667, 0.1667, 0.4698], ["C", 0.8333, 0.5, 0.4698], ["C", 0.0, 0.8333, 0.4698], ["C", 0.0, 0.3333, 0.4698], ["Si", 0.1667, 0.6667, 0.429], ["Si", 0.3333, 0.0, 0.429], ["Si", 0.1667, 0.1667, 0.429], ["Si", 0.3333, 0.5, 0.429], ["Si", 0.5, 0.8333, 0.429], ["Si", 0.5, 0.3333, 0.429], ["Si", 0.6667, 0.6667, 0.429], ["Si", 0.8333, 0.0, 0.429], ["Si", 0.6667, 0.1667, 0.429], ["Si", 0.8333, 0.5, 0.429], ["Si", 0.0, 0.8333, 0.429], ["Si", 0.0, 0.3333, 0.429], ["C", 1.0, 0.5, 0.4155], ["C", 0.1667, 0.8333, 0.4155], ["C", 0.0, 0.0, 0.4155], ["C", 0.1667, 0.3333, 0.4155], ["C", 0.3333, 0.6667, 0.4155], ["C", 0.3333, 0.1667, 0.4155], ["C", 0.5, 0.5, 0.4155], ["C", 0.6667, 0.8333, 0.4155], ["C", 0.5, 1.0, 0.4155], ["C", 0.6667, 0.3333, 0.4155], ["C", 0.8333, 0.6667, 0.4155], ["C", 0.8333, 0.1667, 0.4155], ["Si", 1.0, 0.5, 0.3746], ["Si", 0.1667, 0.8333, 0.3746], ["Si", 0.0, 0.0, 0.3746], ["Si", 0.1667, 0.3333, 0.3746], ["Si", 0.3333, 0.6667, 0.3746], ["Si", 0.3333, 0.1667, 0.3746], ["Si", 0.5, 0.5, 0.3746], ["Si", 0.6667, 0.8333, 0.3746], ["Si", 0.5, 1.0, 0.3746], ["Si", 0.6667, 0.3333, 0.3746], ["Si", 0.8333, 0.6667, 0.3746], ["Si", 0.8333, 0.1667, 0.3746], ["C", 0.1667, 0.6667, 0.361], ["C", 0.3333, 0.0, 0.361], ["C", 0.1667, 0.1667, 0.361], ["C", 0.3333, 0.5, 0.361], ["C", 0.5, 0.8333, 0.361], ["C", 0.5, 0.3333, 0.361], ["C", 0.6667, 0.6667, 0.361], ["C", 0.8333, 0.0, 0.361], ["C", 0.6667, 0.1667, 0.361], ["C", 0.8333, 0.5, 0.361], ["C", 0.0, 0.8333, 0.361], ["C", 0.0, 0.3333, 0.361], ["H", 0.1667, 0.6667, 0.3378], ["H", 0.3333, 0.0, 0.3378], ["H", 0.1667, 0.1667, 0.3378], ["H", 0.3333, 0.5, 0.3378], ["H", 0.5, 0.8333, 0.3378], ["H", 0.5, 0.3333, 0.3378], ["H", 0.6667, 0.6667, 0.3378], ["H", 0.8333, 0.0, 0.3378], ["H", 0.6667, 0.1667, 0.3378], ["H", 0.8333, 0.5, 0.3378], ["H", 0.0, 0.8333, 0.3378], ["H", 0.0, 0.3333, 0.3378], ["Si", 0.9954, 0.498, 0.0009], ["Si", 0.1699, 0.8312, 0.9995], ["Si", 0.0017, 0.0017, 0.0001], ["Si", 0.1668, 0.3309, 0.0004], ["Si", 0.3351, 0.6693, 0.9988], ["Si", 0.3346, 0.1626, 1.0], ["Si", 0.5022, 0.4977, 0.9996], ["Si", 0.6696, 0.831, 0.9975], ["Si", 0.4996, 0.9955, 0.9991], ["Si", 0.6652, 0.3292, 0.002], ["Si", 0.8351, 0.6649, 0.0013], ["Si", 0.8373, 0.1658, 0.0004], ["C", 0.167, 0.6647, 0.0135], ["C", 0.335, 0.997, 0.0134], ["C", 0.1684, 0.1663, 0.0136], ["C", 0.3345, 0.5002, 0.012], ["C", 0.5026, 0.8316, 0.0125], ["C", 0.4992, 0.331, 0.0141], ["C", 0.6674, 0.6652, 0.0131], ["C", 0.8339, 0.998, 0.0132], ["C", 0.6675, 0.1624, 0.0131], ["C", 0.831, 0.4975, 0.0148], ["C", 0.003, 0.8342, 0.0129], ["C", 0.0018, 0.3328, 0.0138], ["Si", 0.167, 0.6665, 0.0542], ["Si", 0.3337, 0.9992, 0.0542], ["Si", 0.1669, 0.1667, 0.0544], ["Si", 0.3335, 0.5002, 0.0538], ["Si", 0.5005, 0.8329, 0.0537], ["Si", 0.4996, 0.3331, 0.0546], ["Si", 0.6664, 0.6664, 0.0541], ["Si", 0.833, 0.9992, 0.0541], ["Si", 0.6665, 0.1652, 0.0543], ["Si", 0.8327, 0.4996, 0.055], ["Si", 0.0008, 0.8338, 0.0542], ["Si", 0.0005, 0.3332, 0.0545], ["C", 0.1667, 0.5, 0.0679], ["C", 0.3333, 0.8333, 0.0679], ["C", 0.1667, 1.0, 0.0679], ["C", 0.3333, 0.3333, 0.0679], ["C", 0.5, 0.6667, 0.0679], ["C", 0.5, 0.1667, 0.0679], ["C", 0.6667, 0.5, 0.0679], ["C", 0.8333, 0.8333, 0.0679], ["C", 0.6667, 1.0, 0.0679], ["C", 0.8333, 0.3333, 0.0679], ["C", 0.0, 0.6667, 0.0679], ["C", 0.0, 0.1667, 0.0679], ["Si", 0.1667, 0.5, 0.1088], ["Si", 0.3333, 0.8333, 0.1088], ["Si", 0.1667, 1.0, 0.1088], ["Si", 0.3333, 0.3333, 0.1088], ["Si", 0.5, 0.6667, 0.1088], ["Si", 0.5, 0.1667, 0.1088], ["Si", 0.6667, 0.5, 0.1088], ["Si", 0.8333, 0.8333, 0.1088], ["Si", 0.6667, 1.0, 0.1088], ["Si", 0.8333, 0.3333, 0.1088], ["Si", 0.0, 0.6667, 0.1088], ["Si", 0.0, 0.1667, 0.1088], ["C", 0.1667, 0.6667, 0.1225], ["C", 0.3333, 0.0, 0.1225], ["C", 0.1667, 0.1667, 0.1225], ["C", 0.3333, 0.5, 0.1225], ["C", 0.5, 0.8333, 0.1225], ["C", 0.5, 0.3333, 0.1225], ["C", 0.6667, 0.6667, 0.1225], ["C", 0.8333, 0.0, 0.1225], ["C", 0.6667, 0.1667, 0.1225], ["C", 0.8333, 0.5, 0.1225], ["C", 0.0, 0.8333, 0.1225], ["C", 0.0, 0.3333, 0.1225], ["Si", 0.1667, 0.6667, 0.1633], ["Si", 0.3333, 0.0, 0.1633], ["Si", 0.1667, 0.1667, 0.1633], ["Si", 0.3333, 0.5, 0.1633], ["Si", 0.5, 0.8333, 0.1633], ["Si", 0.5, 0.3333, 0.1633], ["Si", 0.6667, 0.6667, 0.1633], ["Si", 0.8333, 0.0, 0.1633], ["Si", 0.6667, 0.1667, 0.1633], ["Si", 0.8333, 0.5, 0.1633], ["Si", 0.0, 0.8333, 0.1633], ["Si", 0.0, 0.3333, 0.1633], ["C", 1.0, 0.5, 0.1767], ["C", 0.1667, 0.8333, 0.1767], ["C", 0.0, 0.0, 0.1767], ["C", 0.1667, 0.3333, 0.1767], ["C", 0.3333, 0.6667, 0.1767], ["C", 0.3333, 0.1667, 0.1767], ["C", 0.5, 0.5, 0.1767], ["C", 0.6667, 0.8333, 0.1767], ["C", 0.5, 1.0, 0.1767], ["C", 0.6667, 0.3333, 0.1767], ["C", 0.8333, 0.6667, 0.1767], ["C", 0.8333, 0.1667, 0.1767], ["Si", 1.0, 0.5, 0.2177], ["Si", 0.1667, 0.8333, 0.2177], ["Si", 0.0, 0.0, 0.2177], ["Si", 0.1667, 0.3333, 0.2177], ["Si", 0.3333, 0.6667, 0.2177], ["Si", 0.3333, 0.1667, 0.2177], ["Si", 0.5, 0.5, 0.2177], ["Si", 0.6667, 0.8333, 0.2177], ["Si", 0.5, 1.0, 0.2177], ["Si", 0.6667, 0.3333, 0.2177], ["Si", 0.8333, 0.6667, 0.2177], ["Si", 0.8333, 0.1667, 0.2177], ["C", 0.1667, 0.6667, 0.2313], ["C", 0.3333, 0.0, 0.2313], ["C", 0.1667, 0.1667, 0.2313], ["C", 0.3333, 0.5, 0.2313], ["C", 0.5, 0.8333, 0.2313], ["C", 0.5, 0.3333, 0.2313], ["C", 0.6667, 0.6667, 0.2313], ["C", 0.8333, 0.0, 0.2313], ["C", 0.6667, 0.1667, 0.2313], ["C", 0.8333, 0.5, 0.2313], ["C", 0.0, 0.8333, 0.2313], ["C", 0.0, 0.3333, 0.2313], ["H", 0.1667, 0.6667, 0.2544], ["H", 0.3333, 0.0, 0.2544], ["H", 0.1667, 0.1667, 0.2544], ["H", 0.3333, 0.5, 0.2544], ["H", 0.5, 0.8333, 0.2544], ["H", 0.5, 0.3333, 0.2544], ["H", 0.6667, 0.6667, 0.2544], ["H", 0.8333, 0.0, 0.2544], ["H", 0.6667, 0.1667, 0.2544], ["H", 0.8333, 0.5, 0.2544], ["H", 0.0, 0.8333, 0.2544], ["H", 0.0, 0.3333, 0.2544], ["O", 0.4968, 0.8232, 0.9064], ["In", 0.0004, 0.8309, 0.9407], ["O", 0.6638, 0.7436, 0.8661], ["O", 0.8394, 0.8535, 0.6917], ["O", 0.3315, 0.1587, 0.6285], ["O", 0.8345, 0.0276, 0.85], ["O", 0.3366, 0.359, 0.6756], ["O", 0.6789, 0.83, 0.9628], ["O", 0.5888, 0.3951, 0.8505], ["O", 0.7689, 0.0605, 0.9141], ["O", 0.1637, 0.222, 0.8157], ["O", 0.1542, 0.6309, 0.8497], ["In", 0.9428, 0.1671, 0.7251], ["In", 0.1435, 0.5043, 0.9435], ["In", 0.3879, 0.2366, 0.8226], ["O", 0.4967, 0.3836, 0.9092], ["O", 0.9497, 0.3302, 0.8454], ["O", 0.7705, 0.6676, 0.9132], ["Hf", 0.3366, 0.9713, 0.6602], ["Hf", 0.7742, 0.3549, 0.8305], ["O", 0.8223, 0.2426, 0.7972], ["In", 0.4172, 0.6207, 0.7681], ["O", 0.6598, 0.3317, 0.628], ["In", 0.1707, 0.6588, 0.7134], ["O", 0.4965, 0.9893, 0.963], ["O", 0.1821, 0.6526, 0.9111], ["In", 0.646, 0.0122, 0.8769], ["In", 0.6513, 0.4916, 0.7758], ["Hf", 0.0139, 0.362, 0.6579], ["O", 0.5569, 0.9091, 0.8388], ["In", 0.8066, 0.4637, 0.7104], ["O", 0.7365, 0.094, 0.7365], ["Hf", 0.9473, 0.1696, 0.8202], ["O", 0.2586, 0.8232, 0.8114], ["O", 0.0225, 0.853, 0.8541], ["O", 0.0526, 0.838, 0.7909], ["O", 0.9898, 0.6731, 0.6913], ["O", 0.9785, 0.4927, 0.9663], ["O", 0.5963, 0.2939, 0.8014], ["In", 0.8821, 0.8425, 0.7718], ["O", 0.0664, 0.2938, 0.7614], ["O", 0.1733, 0.8363, 0.6285], ["O", 0.6578, 0.5077, 0.6896], ["O", 0.3239, 0.668, 0.6273], ["Hf", 0.6893, 0.8258, 0.8266], ["O", 0.7246, 0.3467, 0.9097], ["O", 0.3462, 0.8471, 0.6919], ["O", 0.4911, 0.162, 0.6759], ["O", 0.8225, 0.6675, 0.6273], ["O", 0.0287, 0.031, 0.7417], ["In", 0.6851, 0.4852, 0.9396], ["Hf", 0.5298, 0.2429, 0.8856], ["O", 0.8486, 0.1702, 0.9646], ["In", 0.6834, 0.812, 0.9185], ["O", 0.1749, 0.8294, 0.9637], ["O", 0.4612, 0.9716, 0.7556], ["Hf", 0.044, 0.7203, 0.8267], ["In", 0.0358, 0.8845, 0.7095], ["O", 0.8357, 0.9764, 0.7963], ["O", 0.6604, 0.8307, 0.6272], ["O", 0.9978, 0.0118, 0.6293], ["In", 0.6694, 0.1697, 0.6544], ["In", 0.5488, 0.9137, 0.7158], ["O", 0.2364, 0.639, 0.7595], ["In", 0.1738, 0.1733, 0.6557], ["In", 0.3579, 0.7354, 0.8363], ["O", 0.1626, 0.326, 0.9633], ["Hf", 0.1267, 0.0077, 0.8838], ["Hf", 0.6654, 0.6827, 0.7076], ["O", 0.9985, 0.4973, 0.6267], ["In", 0.0194, 0.4604, 0.7717], ["In", 0.676, 0.1678, 0.9396], ["O", 0.66, 0.319, 0.9666], ["O", 0.1847, 0.9064, 0.9104], ["In", 0.7263, 0.5948, 0.8709], ["O", 0.8428, 0.6624, 0.9658], ["O", 0.5142, 0.6969, 0.6876], ["O", 0.1785, 0.0013, 0.6774], ["O", 0.584, 0.7594, 0.7413], ["O", 0.3136, 0.1123, 0.7829], ["O", 0.6784, 0.0139, 0.6796], ["In", 0.644, 0.1704, 0.7666], ["O", 0.4203, 0.4251, 0.7703], ["O", 0.8825, 0.545, 0.8567], ["In", 0.8118, 0.9639, 0.6555], ["O", 0.1684, 0.1868, 0.9102], ["O", 0.4896, 0.003, 0.628], ["O", 0.9361, 0.9489, 0.9098], ["O", 0.8424, 0.1755, 0.6285], ["O", 0.6818, 0.3606, 0.7464], ["O", 0.3301, 0.679, 0.9628], ["In", 0.3348, 0.3088, 0.9399], ["In", 0.0271, 0.4815, 0.8813], ["O", 0.0241, 0.34, 0.9128], ["O", 0.9834, 0.4631, 0.729], ["O", 0.8406, 0.3512, 0.6764], ["O", 0.9222, 0.5317, 0.8012], ["O", 0.9985, 0.182, 0.6806], ["O", 0.0045, 0.0097, 0.9642], ["O", 0.4826, 0.0603, 0.9082], ["O", 0.735, 0.6777, 0.8042], ["O", 0.7839, 0.6645, 0.7431], ["O", 0.6509, 0.1919, 0.8578], ["Hf", 0.2612, 0.9077, 0.7727], ["O", 0.3329, 0.1543, 0.9652], ["In", 0.3719, 0.5605, 0.6573], ["In", 0.9843, 0.6652, 0.6479], ["In", 0.518, 0.3599, 0.6575], ["O", 0.3252, 0.1337, 0.8629], ["O", 0.5046, 0.4886, 0.9638], ["O", 0.15, 0.8254, 0.7367], ["In", 0.2092, 0.2223, 0.7697], ["Hf", 0.9768, 0.142, 0.9312], ["O", 0.4932, 0.4984, 0.6276], ["Hf", 0.342, 0.8518, 0.9294], ["O", 0.4777, 0.6767, 0.8104], ["O", 0.1696, 0.5201, 0.6797], ["O", 0.1529, 0.3352, 0.6281]]}, "definitions": "The barrier for holes is the channel's valence edge less the insulator's, and that for electrons is the insulator's conduction edge less the channel's. By our own rule, the glass's valence edge passes over one filled level for every 20 anions, which in oxides usually puts it 0.2 to 0.7 eV under the highest, and with nitrogen can put it further. Its conduction edge passes over up to as many empty levels that are spread over fewer than ten atoms.", "run_times": ["r²SCAN and HSE06 on the channel's crystal (8 atoms): 8 s on 16 vCPUs (Intel Xeon).", "melt, quench and vibrations of the glass with PET-MAD, 6 runs (106 atoms): 1,119 to 2,034 s each on 4 vCPUs (AMD EPYC, Intel Xeon).", "r²SCAN relaxation of the glass in the DFT code, 6 runs (106 atoms): 276 to 663 s each on 16 vCPUs (AMD EPYC, Intel Xeon).", "levels of the glass in the DFT code, once with HSE06 and twice with dielectric-dependent PBE0, 6 runs (106 atoms): 383 to 657 s each on 16 vCPUs (AMD EPYC, Intel Xeon).", "melt and quench of the insulator on the channel with PET-MAD, 10 runs (286 atoms): 1,077 to 3,033 s each on 16 vCPUs (AMD EPYC).", "r²SCAN relaxation of the stack in the DFT code, 10 runs (382 atoms): 238 to 387 s each on 16 vCPUs (AMD EPYC, Intel Xeon)."]}